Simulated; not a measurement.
{"capacitor": "A film of polar (Pca2₁) HfO₂ (001), 8 cation planes thick, at the polar bulk's lattice, between Ti-ended TiN(111) electrodes, with 1/2 N added for each outermost cation at the top face", "model": "It's a periodic stack at 0 K, which starts as one domain with abrupt, coherent interfaces, though the search may move their outermost anions. One slab of the electrode joins the film's top to the next image's bottom, which shorts the capacitor. The cell's area is 78.5 Å², each plane has 6 of the film's cations, and the electrodes are strained onto it. Unless a change is named, the film starts stoichiometric, with each face ending in half of a plane of O, one for each outermost cation. Polarisation is counted from the cubic fluorite's, with every O kept between its two planes of cations.", "method": "Plane-wave PAW DFT in VASP 6.6.1 at 520 eV, with 2 irreducible k-points, Gaussian smearing of 0.15 eV and no spin. For each face the learned potential PET-MAD proposed structures, from a basin-hopping search of the registry and the outermost atoms' places, at one orientation of the electrode. Where it found several low ones, they were ranked by three DFT steps each, in a film of 6 cation planes whose middle was held as in the bulk. The whole stack's atoms and its third cell vector were then relaxed in r²SCAN+rVV10, with PET-MAD proposing the steps. Every other method is a single point on that structure. A barrier is the distance from the Fermi level to the film's band edge, extrapolated to its outermost cations along the straight line of the electrostatic potential at its middle's atoms, whose slope is the field. In a polar (001) fluorite that line is fitted with a tail from each face, which falls to 31% a plane, so its field is the one that the middle would have without the faces' distortions. r²SCAN+rVV10's edges are those of a crystal that repeats the film's middle, on a Γ-centred mesh and without spin–orbit coupling. Each other method's edges are those, moved by its difference from r²SCAN+rVV10 in the bulk. r²SCAN+rVV10, PBEsol, LDA and RPBE, whose gaps are too small, are each self-consistent in the whole stack, as is TASK, whose gap is wider. The values with HSE06's edges keep r²SCAN+rVV10's potential and Fermi level in the stack. The polarisation is the Berry phase of the crystal that repeats the middle, and the displacement field adds the electrons' response to the film's field, by PBEsol's optical permittivity. A layer's offset is null where it lacks a fifth or more of the bulk's anions. A contact is a pair within 1.2 times the sum of its covalent radii, and isn't a bond where anions lie between two metals.", "known_errors": "These ideal interfaces miss our marks against measured ones, which are rough, oxidised and full of defects. Our 52 barriers with HSE06's edges are a mean of 0.6 eV (28%) off, counting three that we couldn't calculate as wholly wrong, and their changes between electrodes 0.47 eV (94%), with 71% of signs right. In GaN the Fermi level always came out too near the valence band, by up to 1.2 eV. In our own tests, HSE06 in the whole stack differed from its edges alone by a mean of 0.15 eV, and by up to 0.7 (25%). An electrode twice as thick moved two stacks' barriers by up to 0.07 eV (3%), and Quantum ESPRESSO matched VASP's PBEsol barriers to a mean of 0.01 eV (under 1%). The barriers' changes on switching also miss our mark. Eight are a mean of 0.7 eV (130%) from measured ones, which is worse than guessing no change. SrRuO₃'s screening length on BaTiO₃ is 2.1 and 3.4 times two measured ones. An electrode twice as thick moved two stacks' changes by 0.05 eV (14 and 10%). The four built-in voltages that we checked against measurements were a mean of 1.3 V (about 190%) off, and two had the wrong sign. These energies have no measured values to be checked against. Faces of nearly the same energy can have very different barriers, and the search can miss a lower one. Between HfO₂, Hf₀.₅Zr₀.₅O₂ and ZrO₂ on one electrode, beyond the usual shift between those films, 30% of the barriers differed by over 0.25 eV (14% of their mean), and the worst by 2.5 eV, which can reverse the change on switching. So such a difference may come from the face that was found, and not from the film or electrode.", "numerical_checks": {"polarised_upwards": "The relaxation took 10 DFT points, and left a largest force of 0.021 eV/Å. With the faces' tails fitted, r²SCAN+rVV10's voltage across the film, as the top's barrier less the bottom's, is -0.50 V, where a plain line gives -0.47. A single point with spin ended with moments of up to 0.27 µB, on Ti, and an energy 0.057 eV a cell lower. A finer k-mesh moves PBEsol's barriers by up to 0.003 eV (0.1% of its gap), and the voltage across the film from -0.362 to -0.369 V (by 2%). Spin moves r²SCAN+rVV10's barriers by up to 0.043 eV (0.9% of its gap), and the voltage across the film from -0.496 to -0.453 V (by 9%).", "polarised_downwards": "The relaxation took 6 DFT points, and left a largest force of 0.026 eV/Å. With the faces' tails fitted, r²SCAN+rVV10's voltage across the film, as the top's barrier less the bottom's, is 0.26 V, where a plain line gives 0.38. A single point with spin, repeated with a tighter tolerance as it hadn't settled, ended with no moment over 0.05 µB. A finer k-mesh moves PBEsol's barriers by up to 0.005 eV (0.1% of its gap), and the voltage across the film from 0.261 to 0.261 V (by 0%)."}, "doubts": ["Some of these results are doubtful; see the notes after them."], "the_film's_bulk": {"lattice": "stress-free", "atoms_in_its_cell": 12, "that_cell's_r²SCAN+rVV10_edges_A": [5.221, 5.012, 5.035], "angles_deg": [90.0, 90.0, 90.0], "gaps_eV": {"r²SCAN+rVV10": 4.95, "PBEsol": 4.36, "LDA": 4.28, "RPBE": 4.54, "TASK": 5.82, "HSE06": 6.12}, "the_polar_phase's_r²SCAN+rVV10_polarisation_across_the_film_uC_per_cm2": 54.8, "its_PBEsol_optical_permittivity": 5.0}, "the_electrodes": {"crystal": "rock-salt TiN", "face": "Ti-ended TiN(111)", "r²SCAN+rVV10_bulk_a_b_c_A": [4.222, 4.222, 4.222], "principal_strains_to_fit_the_film_percent": [1.0, 0.7], "atomic_planes": 7, "atoms_in_its_first_plane": {"Ti": 10}}, "on_switching": {"about": "Each polarity has its own lowest interfaces, so these include any change in their bonding or registry, which a real electrode may not follow. The effective screening length is ε₀ times the barrier's change over the displacement field's, and is negative where that bonding outweighs the imperfect screening.", "the_bottom_electrode": {"electron_barrier_with_the_polarisation_pointing_away_less_towards_it_eV": {"r²SCAN+rVV10": -0.2, "PBEsol": -0.21, "LDA": -0.21, "RPBE": -0.21, "TASK": -0.22, "the_methods_agree_in_sign": "yes", "PBEsol_on_a_finer_k-mesh": -0.21, "r²SCAN+rVV10_with_spin": -0.24}, "r²SCAN+rVV10_effective_screening_length_A": -0.018}, "the_top_electrode": {"electron_barrier_with_the_polarisation_pointing_away_less_towards_it_eV": {"r²SCAN+rVV10": 0.95, "PBEsol": 0.83, "LDA": 0.82, "RPBE": 0.89, "TASK": 1.15, "the_methods_agree_in_sign": "yes", "PBEsol_on_a_finer_k-mesh": 0.84, "r²SCAN+rVV10_with_spin": 0.95}, "r²SCAN+rVV10_effective_screening_length_A": 0.084}, "built-in_voltage_as_the_top's_electron_barrier_less_the_bottom's_interpolated_to_no_displacement_field_V": {"r²SCAN+rVV10": -0.13, "PBEsol": -0.06, "LDA": -0.05, "RPBE": -0.09, "TASK": -0.2, "the_methods_agree_in_sign": "yes"}, "mean_of_the_two_electron_barriers_upwards_less_downwards_eV": {"r²SCAN+rVV10": -0.58, "PBEsol": -0.52, "LDA": -0.52, "RPBE": -0.55, "TASK": -0.69, "the_methods_agree_in_sign": "yes"}, "energy_polarised_upwards_less_downwards_J_per_m2": {"r²SCAN+rVV10": -0.08, "PBEsol": -0.16, "LDA": -0.24, "RPBE": -0.04, "the_methods_agree_in_sign": "yes", "PBEsol_on_a_finer_k-mesh": -0.18, "r²SCAN+rVV10_with_spin": -0.09}, "r²SCAN+rVV10_voltage_on_the_top_electrode_that_would_make_both_equally_stable_to_first_order_V": 0.08}, "what_the_change_does": {"about": "These are against the same capacitor with no change. The changed face was searched afresh, so they include any change in its reconstruction or registry, which can outweigh a small change's own effect. The N comes from N₂ at 0 K, with no zero-point energy or correction of the molecule's binding.", "without_the_change": "It stays polar, with 101% of the bulk's polarisation across its middle.", "polarised_upwards": {"outcome": "It stays polar, with 91% of the bulk's polarisation across its middle.", "shift_of_the_top's_electron_barrier_eV": {"r²SCAN+rVV10": -0.71, "PBEsol": -0.59, "LDA": -0.56, "RPBE": -0.64, "TASK": -0.87, "the_methods_agree_in_sign": "yes"}, "energy_of_the_change_eV_for_each_atom_added": {"r²SCAN+rVV10": -4.04, "PBEsol": -3.82, "LDA": -4.33, "RPBE": -3.02, "the_methods_agree_in_sign": "yes", "PBEsol_on_a_finer_k-mesh": -3.82, "r²SCAN+rVV10_with_spin": -4.03}}, "polarised_downwards": {"outcome": "It stays polar, with 96% of the bulk's polarisation across its middle.", "shift_of_the_top's_electron_barrier_eV": {"r²SCAN+rVV10": 0.37, "PBEsol": 0.37, "LDA": 0.4, "RPBE": 0.38, "TASK": 0.39, "the_methods_agree_in_sign": "yes"}, "energy_of_the_change_eV_for_each_atom_added": {"r²SCAN+rVV10": -3.91, "PBEsol": -3.55, "LDA": -3.93, "RPBE": -2.96, "the_methods_agree_in_sign": "yes", "PBEsol_on_a_finer_k-mesh": -3.53, "r²SCAN+rVV10_with_spin": -3.89}}}, "polarised_upwards": {"outcome": "It stays polar, with 91% of the bulk's polarisation across its middle.", "between_the_outermost_cation_planes_A": 17.51, "barriers_at_the_bottom_and_top_eV": {"HSE06's edges on r²SCAN+rVV10's line-up": {"for_electrons": [1.48, 0.98], "for_holes": [4.64, 5.13]}, "r²SCAN+rVV10": {"for_electrons": [1.05, 0.56], "for_holes": [3.89, 4.38]}, "PBEsol": {"for_electrons": [0.87, 0.51], "for_holes": [3.49, 3.85]}, "LDA": {"for_electrons": [0.82, 0.48], "for_holes": [3.45, 3.8]}, "RPBE": {"for_electrons": [0.97, 0.55], "for_holes": [3.57, 3.99]}, "TASK": {"for_electrons": [1.41, 0.76], "for_holes": [4.4, 5.05]}, "PBEsol_on_a_finer_k-mesh": {"for_electrons": [0.87, 0.51], "for_holes": [3.49, 3.85]}, "r²SCAN+rVV10_with_spin": {"for_electrons": [1.01, 0.56], "for_holes": [3.93, 4.38]}}, "upward_field_in_the_film_MV_per_cm": {"r²SCAN+rVV10": -2.8, "PBEsol": -2.1, "LDA": -2.0, "RPBE": -2.4, "TASK": -3.7}, "r²SCAN+rVV10_in_the_middle": {"upward_polarisation_of_its_structure_at_no_field_uC_per_cm2": 50.0, "upward_displacement_field_uC_per_cm2": 48.8, "strain_across_the_film_percent": 0.1}, "r²SCAN+rVV10_cation_planes_from_the_bottom": {"height_A": [0.0, 2.48, 5.01, 7.53, 10.05, 12.57, 15.11, 17.51], "cations'_offset_above_their_layer's_anions_A": [null, 0.25, 0.26, 0.27, 0.27, 0.26, 0.26, null], "that_offset_in_the_bulk_A": [0.29, 0.29, 0.29, 0.29, 0.29, 0.29, 0.29, 0.29], "states_at_the_Fermi_level_per_eV_and_cation": [0.25, 0.013, 0.0017, 0.0002, 0.00032, 0.0044, 0.041, 0.18], "nearest_phase_of_each_pair_of_neighbouring_layers": ["polar upwards", "polar upwards", "polar upwards", "polar upwards", "polar upwards", "polar upwards", "polar upwards, but distorted"], "cations'_mean_Bader_charge_e": [2.16, 2.65, 2.66, 2.66, 2.66, 2.65, 2.62, 2.2]}, "r²SCAN+rVV10_interfaces": {"bottom": {"outermost_cations_to_the_electrode's_first_plane_A": 2.76, "that_plane's_buckling_A": 0.18, "outermost_non-metals'_heights_beyond_those_cations_A": {"O": [1.36, 1.39, 1.46, 1.5, 1.66, 1.67]}, "contacts_from_the_film_to_the_electrode": [{"pair": "O–Ti", "per_nm2": 22.9, "shortest_and_mean_A": [2.06, 2.16]}, {"pair": "Hf–Ti", "per_nm2": 28.0, "shortest_and_mean_A": [2.91, 3.44]}], "Bader_charge_of_the_electrode's_nearer_half_e_per_nm2": 6.3, "outermost_non-metals'_mean_Bader_charges_e": {"O": -1.4}, "search": "PET-MAD relaxed 192 structures, and DFT tried 4. In J/m² over the chosen one they had 0.00, 0.01, 0.04, 0.10 in r²SCAN+rVV10, roughly, and 0.00, 0.03, 0.03, 0.12 on PET-MAD."}, "top": {"outermost_cations_to_the_electrode's_first_plane_A": 2.64, "that_plane's_buckling_A": 0.17, "outermost_non-metals'_heights_beyond_those_cations_A": {"N": [1.21, 1.28, 1.3], "O": [1.22, 1.24, 1.34, 1.43, 1.47, 1.51]}, "contacts_from_the_film_to_the_electrode": [{"pair": "O–Ti", "per_nm2": 22.9, "shortest_and_mean_A": [2.04, 2.19]}, {"pair": "N–Ti", "per_nm2": 11.5, "shortest_and_mean_A": [2.07, 2.15]}, {"pair": "Hf–Ti", "per_nm2": 25.5, "shortest_and_mean_A": [2.91, 3.3]}], "the_film_is_reconstructed_here": "Its atoms under the outermost cations lie up to 0.6 Å from the bulk's sites.", "Bader_charge_of_the_electrode's_nearer_half_e_per_nm2": 9.32, "outermost_non-metals'_mean_Bader_charges_e": {"N": -1.81, "O": -1.38}, "search": "PET-MAD relaxed 192 structures, and DFT tried 3. In J/m² over the chosen one they had 0.00, 0.16, 0.32 in r²SCAN+rVV10, roughly, and 0.00, 0.21, 0.24 on PET-MAD."}}, "r²SCAN+rVV10_structure": {"formula": "O96Hf48N33Ti40", "cell_A": [[5.221, 0.0, 0.0], [0.0, 15.035, 0.0], [-1.613, -1.133, 30.027]], "only_these_atoms_are_printed": "those from 0.7 Å inside the outermost cations' planes to 3.7 Å outside", "atoms_x_y_z_A": "Ti 0.81 5.71 -2.87; Ti 3.46 7.21 -2.85; Ti 3.40 4.18 -2.83; Ti 0.67 2.70 -2.76; Ti 0.83 14.77 -2.74; Ti 3.43 13.18 -2.74; Ti 0.74 8.69 -2.73; Ti 3.34 1.17 -2.73; Ti 3.42 10.22 -2.70; Ti 0.78 11.71 -2.69; O 1.73 7.11 -1.67; O 4.34 5.67 -1.66; O 1.64 1.31 -1.50; O 4.08 2.78 -1.46; O 1.47 4.17 -1.39; O 4.10 8.61 -1.36; Hf 2.47 2.66 -0.07; Hf 5.14 10.11 -0.02; Hf 2.54 12.67 -0.01; Hf 5.15 0.10 0.00; Hf 2.60 7.76 0.04; Hf 5.21 5.08 0.07; Hf 4.85 7.49 17.36; Hf 2.38 0.65 17.43; Hf 5.21 12.48 17.53; Hf 2.52 10.30 17.54; Hf 0.34 2.97 17.57; Hf 2.82 4.71 17.62; N 0.87 10.71 18.72; O 3.52 11.97 18.73; O 3.66 6.26 18.75; N 1.04 4.58 18.79; N 0.92 1.39 18.81; O 3.52 9.05 18.85; O 0.87 7.59 18.94; O 3.44 14.97 18.98; O 0.83 13.55 19.01; Ti 4.54 4.56 20.07; Ti 4.53 10.58 20.09; Ti 4.46 1.47 20.10; Ti 1.82 3.02 20.11; Ti 1.75 6.02 20.12; Ti 1.71 9.15 20.13; Ti 1.75 12.02 20.16; Ti 1.69 0.05 20.19; Ti 4.33 13.63 20.22; Ti 4.37 7.60 20.25"}}, "polarised_downwards": {"outcome": "It stays polar, with 96% of the bulk's polarisation across its middle.", "between_the_outermost_cation_planes_A": 17.56, "barriers_at_the_bottom_and_top_eV": {"HSE06's edges on r²SCAN+rVV10's line-up": {"for_electrons": [1.68, 1.93], "for_holes": [4.46, 4.2]}, "r²SCAN+rVV10": {"for_electrons": [1.25, 1.51], "for_holes": [3.71, 3.46]}, "PBEsol": {"for_electrons": [1.08, 1.34], "for_holes": [3.3, 3.04]}, "LDA": {"for_electrons": [1.03, 1.3], "for_holes": [3.27, 3.0]}, "RPBE": {"for_electrons": [1.18, 1.44], "for_holes": [3.38, 3.12]}, "TASK": {"for_electrons": [1.63, 1.91], "for_holes": [4.21, 3.92]}, "PBEsol_on_a_finer_k-mesh": {"for_electrons": [1.09, 1.35], "for_holes": [3.3, 3.04]}}, "upward_field_in_the_film_MV_per_cm": {"r²SCAN+rVV10": 1.5, "PBEsol": 1.5, "LDA": 1.5, "RPBE": 1.5, "TASK": 1.6}, "r²SCAN+rVV10_in_the_middle": {"upward_polarisation_of_its_structure_at_no_field_uC_per_cm2": -52.4, "upward_displacement_field_uC_per_cm2": -51.8, "strain_across_the_film_percent": -0.1}, "r²SCAN+rVV10_cation_planes_from_the_bottom": {"height_A": [0.0, 2.45, 4.98, 7.49, 10.01, 12.53, 15.05, 17.56], "cations'_offset_above_their_layer's_anions_A": [null, -0.28, -0.28, -0.28, -0.28, -0.27, -0.26, null], "that_offset_in_the_bulk_A": [-0.29, -0.29, -0.29, -0.29, -0.29, -0.29, -0.29, -0.29], "states_at_the_Fermi_level_per_eV_and_cation": [0.29, 0.018, 0.0015, 0.00011, 2.7e-05, 0.00026, 0.0047, 0.051], "cations'_mean_Bader_charge_e": [1.91, 2.64, 2.65, 2.66, 2.66, 2.65, 2.65, 2.51]}, "r²SCAN+rVV10_interfaces": {"bottom": {"outermost_cations_to_the_electrode's_first_plane_A": 2.6, "that_plane's_buckling_A": 0.26, "outermost_non-metals'_heights_beyond_those_cations_A": {"O": [0.44, 0.6, 0.61, 0.94, 1.11, 1.39]}, "contacts_from_the_film_to_the_electrode": [{"pair": "O–Ti", "per_nm2": 12.7, "shortest_and_mean_A": [1.97, 2.12]}, {"pair": "Hf–Ti", "per_nm2": 28.0, "shortest_and_mean_A": [2.85, 3.3]}], "Bader_charge_of_the_electrode's_nearer_half_e_per_nm2": 4.02, "outermost_non-metals'_mean_Bader_charges_e": {"O": -1.34}, "search": "PET-MAD relaxed 192 structures, and DFT tried 4. In J/m² over the chosen one they had 0.10, 0.14, 0.13, 0.00 in r²SCAN+rVV10, roughly, and -0.28, -0.27, -0.26, 0.00 on PET-MAD."}, "top": {"outermost_cations_to_the_electrode's_first_plane_A": 2.8, "that_plane's_buckling_A": 0.13, "outermost_non-metals'_heights_beyond_those_cations_A": {"N": [1.44, 1.44, 1.48], "O": [1.54, 1.56, 1.64, 1.64, 1.67, 1.68]}, "contacts_from_the_film_to_the_electrode": [{"pair": "O–Ti", "per_nm2": 22.9, "shortest_and_mean_A": [2.08, 2.13]}, {"pair": "N–Ti", "per_nm2": 11.5, "shortest_and_mean_A": [2.09, 2.14]}, {"pair": "Hf–Ti", "per_nm2": 24.2, "shortest_and_mean_A": [2.97, 3.4]}], "Bader_charge_of_the_electrode's_nearer_half_e_per_nm2": 10.14, "outermost_non-metals'_mean_Bader_charges_e": {"N": -1.78, "O": -1.37}, "search": "Of 192 structures relaxed on PET-MAD, no other was distinct and low enough to try in DFT."}}, "r²SCAN+rVV10_structure": {"formula": "O96Hf48N33Ti40", "cell_A": [[5.221, 0.0, 0.0], [0.0, 15.035, 0.0], [-1.88, 7.182, 30.114]], "only_these_atoms_are_printed": "those from 0.7 Å inside the outermost cations' planes to 3.7 Å outside", "atoms_x_y_z_A": "Ti 1.30 6.38 -2.68; Ti 3.87 7.86 -2.67; Ti 1.25 0.38 -2.66; Ti 3.86 10.91 -2.64; Ti 3.91 4.88 -2.63; Ti 3.85 1.88 -2.60; Ti 1.30 12.39 -2.60; Ti 3.93 13.94 -2.57; Ti 1.32 3.35 -2.55; Ti 1.23 9.34 -2.42; O 2.34 11.04 -1.39; O 1.11 13.94 -1.11; O 3.75 3.73 -0.94; O 1.16 3.75 -0.61; O 3.70 13.64 -0.60; O 1.04 9.07 -0.44; Hf 5.20 7.41 -0.17; Hf 2.46 5.20 -0.14; Hf 2.56 0.18 -0.13; Hf 5.06 2.41 -0.03; Hf 2.78 9.82 0.22; Hf 0.12 12.78 0.25; Hf 2.68 12.57 17.50; Hf 0.05 5.14 17.52; Hf 2.64 2.47 17.52; Hf 0.05 9.98 17.55; Hf 0.21 0.09 17.64; Hf 2.91 7.56 17.64; N 3.82 6.03 19.00; N 1.22 1.51 19.01; N 3.81 9.08 19.04; O 1.19 13.56 19.10; O 3.89 0.02 19.13; O 3.70 12.08 19.20; O 1.12 10.62 19.20; O 1.06 4.52 19.23; O 3.66 3.00 19.24; Ti 4.58 7.55 20.30; Ti 2.07 0.07 20.32; Ti 2.08 6.02 20.32; Ti 4.73 1.55 20.33; Ti 2.10 9.10 20.33; Ti 4.55 4.60 20.37; Ti 4.55 10.51 20.38; Ti 1.93 2.99 20.39; Ti 4.65 13.56 20.40; Ti 1.99 12.04 20.44"}}, "notes_on_the_results": {"doubts": ["With the film polarised upwards, the top face's electron barrier hardly rises from PBEsol to r²SCAN+rVV10, though the gap does, so electrons in the film probably pin it, and its value with HSE06's edges may be too high."]}, "run_times": ["r²SCAN+rVV10 relaxation of the film's bulk crystal in VASP (12 atoms): 678 s on 32 vCPUs (AMD EPYC).", "r²SCAN+rVV10, PBEsol, LDA, RPBE, TASK band edges of the film's bulk crystal in VASP (12 atoms): 100 s on 32 vCPUs (AMD EPYC).", "HSE06 band edges of the film's bulk crystal in VASP (12 atoms): 1,671 s on 32 vCPUs (AMD EPYC).", "r²SCAN+rVV10 Berry phases and PBEsol optical permittivity of the film's bulk crystal in VASP (12 atoms): 1,045 s on 32 vCPUs (AMD EPYC).", "r²SCAN+rVV10 relaxation of an electrode's bulk crystal in VASP (8 atoms): 752 s on 16 vCPUs (AMD EPYC).", "r²SCAN+rVV10 relaxation and single points of a molecule in VASP (2 atoms): 178 s on 16 vCPUs (AMD EPYC).", "search for an interface's structure with the learned potential PET-MAD, 4 runs (142 to 145 atoms): 451 to 945 s each on 32 vCPUs (AMD EPYC, Intel Xeon).", "first relaxation of a capacitor with the learned potential PET-MAD, 13 runs (178 to 217 atoms): 17 to 47 s each on 8 vCPUs (AMD EPYC, Intel Xeon).", "r²SCAN+rVV10 relaxation of a capacitor in VASP, with steps from PET-MAD, 15 runs (178 to 217 atoms): 2,510 to 13,618 s each on 32 vCPUs (AMD EPYC, Intel Xeon).", "r²SCAN+rVV10 single point of a capacitor in VASP, with Bader charges by critic2, 3 runs (214 to 217 atoms): 2,349 to 5,623 s each on 32 vCPUs (AMD EPYC).", "PBEsol, LDA, RPBE single points of a capacitor in VASP, 3 runs (214 to 217 atoms): 3,547 to 8,331 s each on 32 vCPUs (AMD EPYC).", "PBEsol single point of a capacitor in VASP, 3 runs (214 to 217 atoms): 2,608 to 5,572 s each on 32 vCPUs (AMD EPYC, Intel Xeon).", "r²SCAN+rVV10 single point of a capacitor with spin in VASP, 3 runs (214 to 217 atoms): 6,826 to 11,585 s each on 32 vCPUs (AMD EPYC).", "TASK single point of a capacitor in VASP, 3 runs (214 to 217 atoms): 2,407 to 7,133 s each on 32 vCPUs (AMD EPYC, Intel Xeon).", "r²SCAN+rVV10 band edges and Berry phase of a crystal that repeats the film's middle in VASP, 3 runs (12 atoms): 71 to 79 s each on 32 vCPUs (AMD EPYC, Intel Xeon).", "tighter r²SCAN+rVV10 single point of a capacitor with spin in VASP (217 atoms): 6,769 s on 32 vCPUs (AMD EPYC)."]}